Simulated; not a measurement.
{"formula": "SmCoSb3", "space_group": "Pbcm", "property": "electric field gradients and quadrupole couplings", "method": {"name": "r²SCAN", "program": "our DFT code", "known_error": "In our tests on 74 crystals, none a known magnet or with a U, 83 quadrupole couplings lay typically 10% from the measured ones, but small ones can be far off, and in four salts with nearly degenerate d orbitals Fe's Mössbauer splittings were mostly 1.6 to 3 times too large."}, "notes": ["The gradients are for atoms at rest. Vzz is the tensor's principal value of largest size. A coupling is the size of eQVzz/h, for the isotope's tabulated quadrupole moment Q (Stone, IAEA, INDC(NDS)-0833, 2021). A site's number counts its element's sites in the structure's order.", "Spin–orbit coupling is left out, which can move the gradients at and beside Sb. In our tests it moved some heavy elements' by next to nothing, and Bi's in Bi₂Se₃ by over half.", "The gradients are those of the magnetic state, whose order, uneven filling of the orbitals or slight distortion can give a site a gradient or an asymmetry that the structure's symmetry forbids. Where it makes a site's atoms differ, the largest is given. An NQR line leaves out the hyperfine field of that order, which would split it.", "In our tests on five metals of lanthanides with 4f in the core, each relaxed in both codes, our DFT code's and VASP's gradients at atoms other than the lanthanide and Pt differed by up to a quarter, and small ones and their asymmetries by more.", "Any hyperfine field from the 4f moments of Sm is left out.", "The remaining notes are on the crystal's structure and ground state.", "Sm is calculated as trivalent, with its 4f electrons held in the core, so their moment and levels are left out. Its PAW file is pslibrary's, regenerated with an added f projector that was set by agreement with VASP.", "r²SCAN puts the magnetic metals Cr, Fe and Co too low in energy beside many of their compounds, so one that has been made can seem unstable, most of all where that element is among its competing phases.", "The ground state's values with spin–orbit coupling are our DFT code's without it, plus the changes that VASP finds in r²SCAN, since our DFT code can't add it with our PAW files that hold 4f electrons in the core."], "caution": "Some of these results are doubtful; see the notes after them.", "values": {"sites": {"Sm1": {"Vzz_1e21_V_per_m2": null}, "Sm2": {"Vzz_1e21_V_per_m2": null}, "Co": {"Vzz_1e21_V_per_m2": 1.75, "asymmetry": 0.69, "isotope": "59Co", "quadrupole_coupling_size_MHz": 17.8, "highest_NQR_line_MHz": 3.62}, "Sb1": {"Vzz_1e21_V_per_m2": 5.51, "asymmetry": 0.72, "Vzz_axis": "at 67° to its shortest bond (to Co)", "isotope": "121Sb", "quadrupole_coupling_size_MHz": 72.3, "highest_NQR_line_MHz": 20.0}, "Sb2": {"Vzz_1e21_V_per_m2": 19.9, "asymmetry": 0.41, "Vzz_axis": "along a", "isotope": "121Sb", "quadrupole_coupling_size_MHz": 261, "highest_NQR_line_MHz": 76.0}, "Sb3": {"Vzz_1e21_V_per_m2": 23.8, "asymmetry": 0.15, "Vzz_axis": "at 89° to its shortest bond (to Co)", "isotope": "121Sb", "quadrupole_coupling_size_MHz": 313, "highest_NQR_line_MHz": 93.3}, "Sb4": {"Vzz_1e21_V_per_m2": -20.5, "asymmetry": 0.48, "Vzz_axis": "at 36° to its shortest bond (to Co)", "isotope": "121Sb", "quadrupole_coupling_size_MHz": 269, "highest_NQR_line_MHz": 77.6}, "Sb5": {"Vzz_1e21_V_per_m2": -35.2, "asymmetry": 0.07, "Vzz_axis": "along a", "isotope": "121Sb", "quadrupole_coupling_size_MHz": 462, "highest_NQR_line_MHz": 138}}}, "structure": {"cell": {"a": 12.647, "b": 6.114, "c": 12.047}, "sites": [["Sm", "4c", 0.2, 0.25, 0], ["Sm", "4d", 0.1962, 0.7211, 0.25], ["Co", "8e", 0.4025, 0.5394, 0.6352], ["Sb", "4c", 0.4729, 0.25, 0], ["Sb", "4c", 0.7209, 0.25, 0], ["Sb", "4d", 0.2855, 0.2317, 0.25], ["Sb", "4d", 0.444, 0.6126, 0.25], ["Sb", "8e", 0.0027, 0.5151, 0.6243]], "relaxed_in": "r²SCAN", "starting_structure": "a calculated one from the Materials Project"}, "ground_state": {"method": "r²SCAN", "program": "our DFT code", "energy_above_hull_meV_per_atom": 67, "magnetic_order_without_4f_moments": "antiferromagnetic", "kind_of_order_is_decided_in_this_method": false}, "notes_on_the_results": {"notes": ["In 10²¹ V/m², Vzz comes out as −2.98 (asymmetry 0.45) at Sm1 and +5.84 (asymmetry 0.45) at Sm2. That isn't given as a value, since the 4f electrons are frozen as a round shell, which leaves out their own gradient.", "By Löwdin's projections, Sb3's p orbital along the axis of Vzz holds 1.08 electrons, and the two across it 1.29 each on average; Sb4's p orbital along the axis of Vzz holds 1.24 electrons, and the two across it 1.04 each on average; Sb5's p orbital along the axis of Vzz holds 1.38 electrons, and the two across it 1.01 each on average. These counts move charge from anions to cations, so they compare only between sites with like neighbours, and to about 0.03 electron. In our tests such counts followed large changes of a gradient, but not always those of about 10%.", "At Co, a coarser mesh of k-points may change the gradient by up to a quarter, or by 0.04 × 10²¹ V/m² where it is small.", "The remaining notes are on the crystal's structure and ground state.", "The magnetic order is undecided, since the lowest states are too close to rank with confidence. DFT often gives a metal weak moments, outside its 4f shells, that the real one lacks, so this one's may not be real. In the real crystal, ordered 4f spins can induce such weak moments, and set their order."]}, "run_times": {"this_property": ["Our DFT code, r²SCAN single point with electric field gradients, 2 runs (40 atoms, spin-polarised): 13 min (72 k-points) and 18 min (108 k-points) on 16 vCPUs (Intel Xeon).", "Our DFT code, r²SCAN single point (40 atoms, 108 k-points, spin-polarised): 36 min on 16 vCPUs (Intel Xeon).", "Together these used 18 vCPU-hours."]}}